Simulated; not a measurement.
{"formula": "Ag2Ga2SeS3", "space_group": "C2", "property": "point defect", "of": {"defect": "V on Ga's site"}, "method": {"name": "HSE06 supercell at one k-point, with the atoms held where r²SCAN left them after a search in PBEsol, and corrected for its size", "program": "VASP 6.6.1, with our DFT code for the band gap and the permittivities, and pydefect 0.10.1 for the correction", "known_error": "Twelve levels of V to Ni in five semiconductors, none an oxide or halide, lay 0.2 eV too near the valence band on average and up to 0.75."}, "notes": ["Charges from +2 to −2 were calculated, in a supercell of 48 atoms whose images lie 10.6 Å apart. There, at one mean-value k-point, away from Γ, VASP relaxed 25 defect structures with PBEsol, and then, with r²SCAN, the best at each charge that the defect held. A relaxation stops, often at its first step in the second functional, once it is predicted to gain under 4 meV more in the first or 8 meV in the second, and that gain is counted. One that runs out of steps may have up to 50 meV left. The size correction (after Kumagai and Oba) uses a static permittivity of 9.4 to 9.6 by axis.", "Where V has a partly filled d or f shell, its levels are less sure, since its structures and spins are r²SCAN's, and a hybrid too can misplace such a shell.", "Only the nearest neighbours are listed, so longer bonds may be left out.", "The remaining notes are on the crystal's structure and ground state.", "r²SCAN puts Cu's and Ag's filled d levels too high, so such a compound's gap is typically 0.6 to 1.1 eV too narrow, and can close."], "structure": {"cell": {"a": 11.988, "b": 5.763, "c": 5.877, "beta": 118.54}, "sites": [["Ag", "4c", 0.135, 0, 0.871], ["Ga", "4c", 0.126, 0.4825, 0.3803], ["Se", "2a", 0, 0.7101, 0], ["S", "2b", 0, 0.2732, 0.5], ["S", "4c", 0.249, 0.2322, 0.2919]], "relaxed_in": "r²SCAN", "starting_structure": "a calculated one from the Materials Project"}, "values": {"host_band_gap_eV": 2.03, "stable_charges": [1, 0], "transition_levels": [{"charges": "+1/0", "above_valence_band_eV": 0.23, "below_conduction_band_eV": 1.8}]}, "ground_state": {"method": "r²SCAN", "program": "our DFT code", "energy_above_hull_meV_per_atom": 3, "magnetic_order": "none"}, "notes_on_the_results": {"notes": ["VASP then ran HSE06 on four of the defect's structures and on the perfect cell, with the atoms held. Those are the states that were stable in r²SCAN or might become so, and the hybrid hasn't tested any other charge. The valence-band top is the perfect cell's highest level, moved by r²SCAN's step from its k-point to the true top, and the gap of 2.0 eV is HSE06's by our DFT code.", "As the Fermi level rises through the gap, the defect's charge goes from +1 to 0. (+1/0) lies 0.23 eV above the valence-band top and 1.80 eV below the conduction-band bottom. No negative state was found to be stable in the gap (though the crossing (0/−1) lies only 0.05 eV inside the conduction band).", "Counting from the valence-band top, the study from r²SCAN's energies, in the same gap, has (+2/+1) at 0.04 eV; (+1/0) at 0.68 eV.", "At a charge of +1, with one unpaired electron and 77% of the atoms' spin on one V, it has 3 S at 2.26 Å and 1 Se at 2.38 Å, where Ga had 3 S at 2.29 Å and 1 Se at 2.40 Å. At a charge of 0, with two unpaired electrons and 92% of the atoms' spin on one V, it has 3 S at 2.32 Å and 1 Se at 2.45 Å, where Ga had 3 S at 2.29 Å and 1 Se at 2.40 Å."]}, "run_times": {"this_property": ["Our DFT code, r²SCAN single point (8 atoms, 60 k-points): 12 s on 4 vCPUs (AMD EPYC).", "Our DFT code, HSE06 single point with band energies (8 atoms, 100 k-points, bands at 3 k-points): 99 s on 16 vCPUs (AMD EPYC).", "Our DFT code, r²SCAN single point with band energies (8 atoms, 5×5×5 k-mesh, bands at 4 k-points): 16 s on 4 vCPUs (AMD EPYC).", "Our DFT code, r²SCAN DFPT Γ-point phonons, permittivity and Born charges with their ground state (8 atoms, 128 k-points, 726-point k-mesh for the density and further k-points of its own for the field's response): 2.3 min on 16 vCPUs (AMD EPYC).", "pydefect, finite-size charge corrections, 25 runs: 2 to 4 s each on 4 vCPUs, summing to 63 s.", "Its runs, timed or not, include those on the perfect crystal, and the semilocal search for the defect's structures."]}}